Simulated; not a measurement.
{"formula": "KPmIn2I6", "space_group": "R3", "property": "relaxed structure and formation energy", "method": {"name": "r²SCAN+rVV10", "program": "our DFT code"}, "notes": ["A learned potential took the relaxation's first steps, and DFT finished it. No distortion of lower symmetry was looked for, except any that an order of spins or orbitals brings, so the crystal may be unstable against one.", "The values with spin–orbit coupling rest on a further run, with no atom moved. All the others leave it out. In our tests on six compounds, our DFT code and VASP differed by 0.01 eV per atom on average in the coupling's effect on the formation energy.", "The hull is built from a list of measured and predicted phases of these elements, in the same method. Most of those were relaxed by a learned potential and then loosely by DFT, which in a few left the potential's cell as it was.", "The density takes Pm's mass number as 145.", "A label such as In1 counts that element's sites, in the structure's order.", "Our list of phases has no other structure of this formula, so none was compared.", "Pm is calculated as trivalent, with its 4f electrons held in the core, so their moment and levels are left out. Its PAW file is pslibrary's, regenerated with an added f projector that was set by agreement with VASP.", "Holding 4f in the core leaves false steps in formation energy from one lanthanide to the next. The energy above the hull mostly cancels these steps. A frozen 4f shell overstates the lanthanides' contraction. In our r²SCAN tests against measured cells, insulators' volumes were typically 2% too large with Pr or Nd and 1 to 2% too small with Dy to Tm, against 0.5% too large with Y, La or Lu.", "Promethium has no stable isotope, so this crystal is radioactive.", "The gap in r²SCAN+rVV10 is usually too narrow, but the 4f levels that are left out, above all Pr's and Tb's, can really lie inside a wide gap, and make the real one narrower still.", "Its values with spin–orbit coupling are our DFT code's without it, plus the changes that VASP finds in r²SCAN, since our DFT code can't add it with our PAW files that hold 4f electrons in the core."], "caution": "Some of these results are doubtful; see the notes after them.", "structure": {"cell": {"a": 8.624, "c": 21.13}, "sites": [["K", "3a", 0, 0, 0], ["Pm", "3a", 0, 0, 0.4855], ["In", "3a", 0, 0, 0.2787], ["In", "3a", 0, 0, 0.7959], ["I", "9b", 0.0101, 0.3926, 0.2301], ["I", "9b", 0.0487, 0.6609, 0.0595]], "relaxed_in": "r²SCAN+rVV10", "before_relaxation": {"source": "a calculated one from the Alexandria database", "space_group": "R3", "cell": {"a": 8.643, "c": 22.686}, "sites": [["K", "3a", 0, 0, 0], ["Pm", "3a", 0, 0, 0.492], ["In", "3a", 0, 0, 0.2979], ["In", "3a", 0, 0, 0.8054], ["I", "9b", 0.014, 0.3822, 0.2318], ["I", "9b", 0.0498, 0.6672, 0.072]]}}, "values": {"formation_energy_eV_per_atom": -1.151, "energy_above_hull_meV_per_atom": 67, "band_gap_eV": 2.58, "gap_is_direct": false, "least_direct_gap_eV": 2.66, "density_g_per_cm3": 4.3, "volume_Å3_per_atom": 45.36, "magnetic_order_without_4f_moments": "none", "formation_energy_with_spin_orbit_eV_per_atom": -1.131, "band_gap_with_spin_orbit_eV": 2.52, "least_direct_gap_with_spin_orbit_eV": 2.58, "dimensions_of_bonding": 3, "is_polar": true, "nearest_neighbours_Å": {"Pm–I": 3.08, "K–I": 3.4, "In–I": 3.42}, "neighbours": {"K": "6 I (3 at 3.40 and 3 at 3.50 Å) [KI₆ octahedron, angles 81 to 107°]", "Pm": "6 I (3 at 3.08 and 3 at 3.12 Å) [PmI₆ octahedron, angles 85 to 96°]", "In1": "6 I (3 at 3.42 and 3 at 3.50 Å)", "In2": "6 I (3 at 3.42 and 3 at 3.47 Å) [InI₆ octahedron, angles 75 to 103°]", "I1": "1 Pm at 3.08 Å, 2 In at 3.47 and 3.50 Å and 1 K at 3.50 Å", "I2": "1 Pm at 3.12 Å, 1 K at 3.40 Å and 2 In at 3.42 Å"}, "lowest_mixture_of_other_formulas": [{"formula": "InI", "space_group": "Cmcm", "share_of_atoms": 0.4, "formation_energy_eV_per_atom": -0.522, "structure_is_from": "the Materials Project"}, {"formula": "K2PmI5", "space_group": "Pnma", "share_of_atoms": 0.4, "formation_energy_eV_per_atom": -1.697, "structure_is_by_analogy": true}, {"formula": "PmI3", "space_group": "Cmcm", "share_of_atoms": 0.2, "formation_energy_eV_per_atom": -1.651, "structure_is_by_analogy": true}], "energy_above_that_mixture_meV_per_atom": 67}, "notes_on_the_results": {"notes": ["The crystal's relaxation moved far from the starting structure.", "Through its 6 I, Pm shares a face with 1 In, edges with 3 In, and corners with 3 In. Through its 6 I, In1 shares a face with 1 Pm, and corners with 3 Pm and 6 In (In–I–In 116 to 135°). Through its 6 I, In2 shares edges with 3 Pm, and corners with 6 In (In–I–In 116 to 135°). That count leaves out K.", "The formation energy is relative to bcc K, double hcp Pm, fcc In and solid I₂.", "No moments survive from a start with parallel spins.", "The band gap is indirect, from Γ to the zone-boundary point k = (0.5, 0, 0.5). The least direct gap lies at Γ. Here k is in the reciprocal axes of the conventional cell.", "In VASP's r²SCAN, the gap with spin–orbit coupling is 2.55 eV, against 2.62 eV without it."], "on_the_method": {"known_error": "On compounds with a large volume per atom in our tests, it missed measured formation enthalpies by 0.06 eV per atom and volumes by 1.7% on average. Its competing phases and elements may have used any of our builds. Put on one zero, their energies agreed within 0.13 meV per atom in nine of ten, but about one magnetic run in fifty ended in another state."}}, "run_times": {"relaxation_and_ground_state": ["The learned potential PET-OMat, first guess at the structure, which DFT may not use (10 atoms): 6 s on 4 vCPUs (Intel Xeon).", "Our DFT code, r²SCAN+rVV10 single point (10 atoms, 25 k-points, spin-polarised): 34 s on 4 vCPUs (Intel Xeon).", "Our DFT code, r²SCAN+rVV10 relaxation, 3 runs (10 atoms): from 11 s (25 k-points, 7 steps) to 12 s (98 k-points, 2 steps) on 16 vCPUs (Intel Xeon), summing to 34 s.", "Our DFT code, r²SCAN+rVV10 single point with band energies (10 atoms, 3×3×3 k-mesh, bands at 44 k-points): 16 s on 16 vCPUs (Intel Xeon).", "Our DFT code, r²SCAN+rVV10 single point with band energies (10 atoms, 3×3×3 k-mesh, bands at 25 k-points): 43 s on 4 vCPUs (Intel Xeon)."]}}